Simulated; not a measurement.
{"material": "amorphous SiO₂/largely crystalline HfO₂ with an oxide layer of 50% Ta and 50% Zr, at 10.9×10¹⁴ cations/cm²", "family": "thinner and thicker dipole layers between amorphous silica and largely crystalline hafnia", "design": {"dopant": "Ta", "codopant": "Zr", "share": 50, "cations": 12}, "added_cations_1e14_per_cm2": {"Ta": 5.44, "Zr": 5.44}, "method": "Learned potentials made this structure. NEP89 quenched the two films, and PET-MAD relaxed them, and then, with every mass set to 25 u, melted the middle of the stack at 5000 K, held it at 3200 K for 4.5 ps, cooled it to 1400 K in 9 ps and then to 100 K, and relaxed it. r²SCAN at 500 eV (PAW, Γ point, dipole correction) then relaxed it for up to 12 steps, towards 0.12 eV/Å. Atoms tagged 0 stayed where the potentials put them, and those tagged 2 moved as one body. The undoped stacks' and crystalline oxides' values were calculated beforehand in the DFT code, with the same PAW files. A threshold shift is the vacuum step of a blank, which is the same stack with a layer of HfO₂, less this stack's. The blank's layer has as many cations as this one. What HSE06 adds to the blank is taken from a blank with eight. No cell was tested for whether bonds still join the silica to the hafnia.", "check_against_measurements": "At this dose the method failed its check. With La, Al and Y, mean shifts from the blank were 0.37 V off, where predicting no shift gives 0.29, though the three came out in the measured order. From the stack with no layer, which wasn't the check's zero, they were 0.20 V off. The measured values were interpolated or scaled from other doses, and the other elements and quantities are unchecked at this one. Measured with Ta alone, in other stacks: about +0.1 V from a cap of unknown dose (Sato et al., VLSI Symposium 2008). No measured shift was compared for Zr.", "limits": "There is no silicon channel, gate metal or fixed charge, and the layer was put at the interface by hand. The potentials have no explicit long-range electrostatics. PET-MAD's energies favour large dipoles more than r²SCAN's do, so it probably exaggerates differences between layers. The slab's free faces can set its gap. The melt's height is fixed by an assumed volume for each oxide, which the added thickness mostly repeats.", "note": "This is one small glass. Its step scatters from glass to glass by 0.6 to 1.2 V, depending on the layer, so only the mean of many is a prediction. A state's shares are as the DFT code divides it among the atoms, and another division would give other shares.", "zero_of_the_shifts": "The blank only adds HfO₂ to HfO₂, which should shift nothing, yet its vacuum step lies 0.41 ± 0.05 V from that of the stack with no layer, for an unknown cause. So the zero of these shifts is unsure by about that much, and those from the blank were mostly more negative than the measured ones. This layer's mean shift is negative from the blank and positive from the stack with no layer, so the calculation doesn't show which way it moves a threshold.", "threshold_shift_of_all_cells_V": {"mean": -0.177, "standard_error": 0.065, "cells": 128, "mean_from_the_stack_with_no_layer": 0.232}, "r2SCAN": {"vacuum_step_hafnia_less_silica_eV": -1.457, "slab_gap_eV": 3.782, "highest_filled_state_shares": {"O": 0.95, "Si": 0.0, "Hf": 0.03, "Ta": 0.0, "Zr": 0.01}, "lowest_empty_state_shares": {"O": 0.35, "Si": 0.01, "Hf": 0.03, "Ta": 0.42, "Zr": 0.2}, "threshold_shift_V": 0.315, "largest_force_left_eV_per_angstrom": 0.105, "dopants": {"Ta": {"effective_coordination_number": 5.14, "oxygen_bond_angstrom": 1.948, "share_of_its_oxygens_on_Si": 0.16, "share_of_its_oxygens_on_Hf": 0.62}, "Zr": {"effective_coordination_number": 4.97, "oxygen_bond_angstrom": 2.072, "share_of_its_oxygens_on_Si": 0.16, "share_of_its_oxygens_on_Hf": 0.61}}, "Si_O_Si_bridges": 41, "oxygens_on_one_Si": 14, "O_O_bonds": 0}, "structure_from_the_learned_potentials": {"cell_angstrom": [10.5, 10.5, 31.0], "elements": "O O O O O O Si O Si Si Si O O O O O Si Si Si O O O O O O Si Si Si O O O Si O O O O Si O O O O Si O O O O Si Si O O Si Si O O Si O O O O O Si Si Si Si O O O Si O O O Si O O Hf O O Hf O Hf O O O Hf O Hf O O O O Hf O Hf Hf Hf Hf O O O O O O Hf O O O Hf O Hf O O O O Hf O O Hf Hf O O O Hf O O Hf O Hf O O O Hf Hf O O O Hf Hf O O O O Hf O O Ta O O O O O Zr Ta Zr O O O O Ta O O Zr O Ta O O O O O O O Zr O O Zr O O Zr Ta O O O Ta O", "tags": "101110011011010001010010011000100001011110010000100011110011111001010101211122122221221112212111211211222111121122221212211221122111221221112221111111111111111111111111111111111111111", "positions_angstrom": [[8.041, 2.724, 9.834], [5.072, 6.774, 6.487], [1.365, 5.834, 12.578], [8.624, 4.252, 11.952], [1.634, 8.334, 11.801], [7.881, 7.636, 6.15], [1.552, 8.604, 6.492], [6.059, 0.011, 11.715], [4.073, 5.507, 9.816], [4.148, 9.952, 6.325], [7.311, 9.85, 10.908], [0.298, 3.95, 16.988], [2.979, 3.093, 6.394], [4.042, 4.475, 13.134], [3.766, 5.393, 8.217], [9.77, 1.144, 8.582], [4.413, 2.364, 6.626], [4.532, 0.523, 11.761], [8.202, 1.289, 8.985], [4.14, 4.006, 10.478], [1.189, 4.68, 7.976], [5.832, 3.13, 6.318], [4.317, 2.025, 12.458], [2.469, 7.542, 7.357], [9.342, 5.638, 5.429], [1.625, 6.79, 11.292], [4.64, 3.582, 11.96], [9.357, 4.074, 5.875], [6.7, 7.83, 8.341], [0.802, 9.751, 7.356], [3.032, 6.348, 10.669], [0.252, 5.694, 8.837], [4.373, 0.968, 5.777], [9.897, 6.681, 7.837], [2.63, 5.498, 5.894], [5.381, 6.386, 10.073], [3.447, 0.871, 8.779], [9.285, 7.438, 15.932], [0.389, 9.89, 10.029], [7.584, 2.591, 13.923], [7.736, 5.654, 9.859], [7.42, 2.819, 6.598], [1.883, 1.278, 8.596], [2.282, 3.811, 15.044], [0.444, 3.66, 5.788], [4.423, 2.023, 8.214], [1.805, 4.212, 6.519], [0.62, 0.262, 8.595], [9.709, 1.991, 15.3], [3.784, 10.035, 7.917], [9.432, 7.019, 6.296], [6.34, 7.835, 6.764], [0.573, 10.42, 12.696], [9.974, 4.533, 9.68], [6.819, 7.004, 9.752], [0.694, 6.729, 9.979], [8.34, 2.939, 5.189], [7.462, 1.465, 7.531], [3.402, 7.525, 13.52], [3.815, 0.58, 10.326], [8.09, 2.25, 15.426], [8.525, 4.253, 10.294], [1.616, 4.543, 16.341], [3.541, 6.37, 6.942], [8.438, 3.956, 7.273], [7.316, 0.03, 9.445], [2.795, 9.296, 5.62], [7.432, 3.939, 13.008], [5.598, 9.187, 6.2], [9.544, 8.232, 12.24], [0.24, 7.899, 5.753], [10.199, 9.604, 11.538], [7.886, 3.103, 23.792], [3.94, 10.007, 20.216], [8.504, 6.583, 21.623], [10.29, 7.954, 18.293], [7.885, 10.104, 23.793], [4.047, 1.349, 24.29], [1.272, 10.072, 20.039], [1.382, 6.598, 25.385], [7.929, 1.351, 25.75], [10.414, 6.6, 23.991], [10.413, 3.1, 23.993], [7.178, 3.349, 21.671], [2.676, 4.849, 25.761], [1.382, 3.098, 25.385], [1.421, 8.344, 21.854], [7.652, 9.141, 17.532], [9.172, 1.585, 22.141], [7.929, 4.851, 25.748], [6.636, 3.098, 25.379], [3.96, 8.387, 22.112], [9.299, 4.85, 24.277], [10.49, 8.639, 20.275], [1.879, 6.334, 21.756], [2.73, 5.668, 13.988], [0.236, 1.349, 25.806], [6.832, 5.39, 21.268], [5.238, 3.228, 21.089], [5.489, 1.348, 25.811], [5.097, 8.676, 16.986], [3.752, 10.105, 12.819], [1.382, 10.098, 25.386], [0.235, 4.85, 25.807], [2.635, 6.602, 23.804], [3.647, 5.014, 22.245], [8.672, 8.216, 14.072], [7.585, 3.485, 19.632], [5.122, 1.232, 20.387], [10.412, 10.098, 23.994], [10.225, 2.775, 19.69], [6.322, 10.004, 19.956], [5.16, 10.099, 23.998], [6.636, 6.598, 25.379], [2.676, 1.352, 25.762], [5.489, 8.348, 25.81], [3.132, 3.208, 21.654], [9.299, 1.349, 24.278], [9.112, 4.496, 22.099], [2.634, 3.103, 23.802], [7.886, 6.603, 23.792], [6.829, 5.419, 19.235], [10.415, 6.542, 20.938], [2.677, 8.351, 25.759], [4.048, 8.348, 24.288], [2.774, 8.912, 15.354], [6.067, 10.429, 17.119], [5.489, 4.849, 25.81], [7.928, 8.35, 25.747], [6.708, 1.335, 21.644], [2.421, 10.12, 21.599], [4.788, 8.208, 15.112], [0.235, 8.348, 25.807], [5.16, 3.099, 23.998], [0.311, 10.153, 16.506], [6.636, 10.098, 25.38], [9.3, 8.349, 24.277], [4.944, 3.262, 15.985], [3.894, 1.262, 22.121], [7.856, 3.547, 16.437], [5.16, 6.598, 23.996], [4.047, 4.848, 24.289], [2.634, 10.105, 23.803], [1.302, 4.291, 21.611], [4.043, 2.984, 17.894], [7.161, 8.225, 10.796], [4.511, 6.212, 15.581], [6.231, 3.699, 11.957], [1.501, 6.08, 15.734], [6.917, 6.326, 17.206], [6.116, 4.963, 15.877], [8.469, 7.534, 17.702], [3.606, 1.782, 15.004], [5.199, 4.649, 18.21], [5.258, 7.043, 19.514], [7.079, 5.093, 14.108], [8.825, 10.106, 14.35], [10.492, 2.848, 21.491], [9.198, 8.465, 22.146], [7.968, 7.224, 19.706], [7.864, 10.11, 21.533], [8.73, 10.402, 11.461], [5.227, 8.518, 20.702], [2.92, 1.914, 16.882], [6.672, 8.172, 14.358], [2.478, 7.806, 17.717], [6.675, 8.332, 21.844], [2.755, 4.598, 17.558], [2.706, 6.306, 19.998], [5.351, 1.519, 18.307], [3.63, 6.431, 18.311], [0.51, 8.636, 14.436], [4.884, 0.351, 15.46], [0.992, 8.189, 16.462], [3.351, 2.593, 19.636], [1.948, 0.714, 14.471], [9.214, 3.574, 18.099], [0.02, 0.337, 14.83], [1.441, 1.688, 21.746], [7.418, 1.041, 16.211], [8.828, 5.396, 18.396], [2.189, 9.189, 13.481], [9.081, 10.023, 20.082]]}, "structure_after_r2SCAN": {"cell_angstrom": [10.5, 10.5, 31.0], "elements": "O O O O O O Si O Si Si Si O O O O O Si Si Si O O O O O O Si Si Si O O O Si O O O O Si O O O O Si O O O O Si Si O O Si Si O O Si O O O O O Si Si Si Si O O O Si O O O Si O O Hf O O Hf O Hf O O O Hf O Hf O O O O Hf O Hf Hf Hf Hf O O O O O O Hf O O O Hf O Hf O O O O Hf O O Hf Hf O O O Hf O O Hf O Hf O O O Hf Hf O O O Hf Hf O O O O Hf O O Ta O O O O O Zr Ta Zr O O O O Ta O O Zr O Ta O O O O O O O Zr O O Zr O O Zr Ta O O O Ta O", "tags": "101110011011010001010010011000100001011110010000100011110011111001010101211122122221221112212111211211222111121122221212211221122111221221112221111111111111111111111111111111111111111", "positions_angstrom": [[8.033, 2.707, 9.822], [5.072, 6.774, 6.487], [1.402, 5.933, 12.628], [8.828, 4.202, 11.889], [1.997, 8.299, 11.646], [7.881, 7.636, 6.15], [1.552, 8.604, 6.492], [6.157, 0.054, 11.628], [4.144, 5.437, 9.788], [4.148, 9.952, 6.325], [7.388, 9.814, 10.879], [0.662, 3.905, 16.763], [2.979, 3.093, 6.394], [4.335, 4.618, 12.93], [3.766, 5.393, 8.217], [9.77, 1.144, 8.582], [4.413, 2.364, 6.626], [4.641, 0.567, 11.706], [8.202, 1.289, 8.985], [4.443, 3.929, 10.346], [1.189, 4.68, 7.976], [5.832, 3.13, 6.318], [4.468, 2.068, 12.398], [2.469, 7.542, 7.357], [9.342, 5.638, 5.429], [1.686, 6.754, 11.256], [4.882, 3.589, 11.867], [9.357, 4.074, 5.875], [6.7, 7.83, 8.341], [0.802, 9.751, 7.356], [2.974, 5.99, 10.69], [0.252, 5.694, 8.837], [4.373, 0.968, 5.777], [9.897, 6.681, 7.837], [2.63, 5.498, 5.894], [5.32, 6.488, 10.078], [3.447, 0.871, 8.779], [9.614, 7.24, 15.692], [0.435, 9.866, 9.986], [7.821, 2.471, 13.822], [7.665, 5.608, 9.879], [7.42, 2.819, 6.598], [1.883, 1.278, 8.596], [2.59, 3.822, 14.824], [0.444, 3.66, 5.788], [4.423, 2.023, 8.214], [1.805, 4.212, 6.519], [0.62, 0.262, 8.595], [9.908, 1.904, 15.268], [3.784, 10.035, 7.917], [9.432, 7.019, 6.296], [6.34, 7.835, 6.764], [0.723, 10.381, 12.587], [9.95, 4.532, 9.614], [6.804, 6.998, 9.753], [0.719, 6.727, 9.97], [8.34, 2.939, 5.189], [7.462, 1.465, 7.531], [3.698, 7.523, 13.431], [3.831, 0.572, 10.325], [8.278, 2.136, 15.342], [8.531, 4.232, 10.265], [1.99, 4.516, 16.163], [3.541, 6.37, 6.942], [8.438, 3.956, 7.273], [7.417, -0.041, 9.408], [2.795, 9.296, 5.62], [7.664, 3.839, 12.949], [5.598, 9.187, 6.2], [9.776, 8.166, 12.086], [0.24, 7.899, 5.753], [10.269, 9.614, 11.478], [8.417, 3.114, 23.472], [4.407, 9.992, 19.952], [9.07, 6.521, 21.291], [10.651, 7.833, 18.046], [8.416, 10.115, 23.473], [4.578, 1.36, 23.969], [1.738, 10.109, 19.712], [1.913, 6.609, 25.064], [8.46, 1.362, 25.429], [10.945, 6.611, 23.67], [10.944, 3.111, 23.672], [7.696, 3.251, 21.41], [3.207, 4.86, 25.44], [1.913, 3.109, 25.065], [1.924, 8.37, 21.526], [8.03, 8.964, 17.254], [9.63, 1.625, 21.802], [8.46, 4.861, 25.428], [7.167, 3.108, 25.059], [4.455, 8.305, 21.796], [9.83, 4.86, 23.957], [10.997, 8.64, 19.952], [2.469, 6.358, 21.379], [2.948, 5.671, 13.824], [0.767, 1.359, 25.485], [7.379, 5.292, 21.049], [5.754, 3.212, 20.752], [6.021, 1.358, 25.49], [5.358, 8.452, 16.967], [3.98, 10.192, 12.873], [1.913, 10.108, 25.065], [0.766, 4.861, 25.486], [3.167, 6.613, 23.483], [4.198, 5.025, 21.93], [8.91, 8.077, 13.936], [8.059, 3.346, 19.397], [5.578, 1.231, 20.074], [10.943, 10.109, 23.674], [10.75, 2.766, 19.391], [6.744, 9.986, 19.445], [5.691, 10.109, 23.677], [7.167, 6.608, 25.058], [3.208, 1.363, 25.442], [6.02, 8.358, 25.49], [3.649, 3.226, 21.361], [9.83, 1.36, 23.957], [9.68, 4.47, 21.783], [3.165, 3.114, 23.482], [8.418, 6.613, 23.472], [7.208, 5.275, 19.03], [10.956, 6.538, 20.602], [3.208, 8.362, 25.439], [4.58, 8.359, 23.968], [3.033, 8.916, 15.224], [6.444, 10.219, 17.15], [6.02, 4.859, 25.49], [8.459, 8.361, 25.427], [7.152, 1.247, 21.34], [2.868, 10.166, 21.286], [5.055, 8.267, 14.98], [0.766, 8.358, 25.487], [5.691, 3.109, 23.677], [0.551, 10.04, 16.359], [7.167, 10.108, 25.059], [9.831, 8.359, 23.957], [5.212, 3.1, 15.69], [4.384, 1.277, 21.823], [8.073, 3.458, 16.301], [5.692, 6.608, 23.676], [4.578, 4.859, 23.969], [3.165, 10.115, 23.483], [1.846, 4.308, 21.26], [4.355, 2.924, 17.622], [7.215, 8.195, 10.802], [4.776, 6.213, 15.57], [6.471, 3.58, 11.896], [1.843, 6.073, 15.613], [7.242, 6.231, 17.012], [6.347, 4.867, 15.751], [8.842, 7.352, 17.465], [3.949, 1.487, 14.856], [5.631, 4.504, 17.912], [5.745, 6.936, 19.29], [7.331, 5.018, 14.006], [9.072, 9.954, 14.274], [11.01, 2.884, 21.179], [9.69, 8.447, 21.808], [8.39, 7.114, 19.459], [8.372, 10.102, 21.209], [8.786, 10.358, 11.482], [5.68, 8.481, 20.374], [3.223, 1.783, 16.672], [6.925, 8.098, 14.22], [2.79, 7.819, 17.578], [7.125, 8.441, 21.508], [3.161, 4.567, 17.333], [3.279, 6.338, 19.653], [5.7, 1.504, 18.024], [4.176, 6.577, 17.87], [0.784, 8.538, 14.263], [5.205, 0.022, 15.384], [1.328, 8.11, 16.293], [3.764, 2.541, 19.391], [2.134, 0.657, 14.355], [9.596, 3.442, 17.839], [0.228, 0.276, 14.725], [1.92, 1.681, 21.496], [7.633, 0.912, 16.116], [9.173, 5.27, 18.135], [2.389, 9.139, 13.349], [9.542, 9.98, 19.73]]}, "run_times": ["melt and quench of 2 cells with the learned potential PET-MAD, 64 runs (183 atoms): 2,191 to 5,471 s each on 4 vCPUs (AMD EPYC, Intel Xeon).", "r²SCAN relaxation, 128 runs (183 atoms): 156 to 1,100 s each on 16 vCPUs (AMD EPYC, Intel Xeon).", "HSE06 single point, 4 runs (183 atoms): 549 to 808 s each on 16 vCPUs (AMD EPYC)."]}